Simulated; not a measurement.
{"formula": "MgSnAsP", "space_group": "Cc", "property": "refractive index and optical absorption", "method": {"name": "r²SCAN+rVV10 by independent particles, moved to HSE06's gap, without excitons, local fields, phonons or spin–orbit coupling", "program": "dft", "known_error": "In our tests on 54 crystals with direct gaps over 1.2 eV, it missed the refractive index measured below the gap by 3% on average, while Abbe numbers were about a quarter too high, and absorption near the edge was often only half the measured."}, "notes": ["The onsets share the error of HSE06's gap. In our tests on 150 semiconductors to which it gave 1 to 4 eV, HSE06 missed the measured gap by 0.3 eV on average, and was up to about 1 eV too narrow in ionic ones.", "The remaining notes are on the crystal's structure and ground state.", "The gap in r²SCAN+rVV10 is typically 20 to 30% too narrow, by our tests."], "caution": "Some of these results are doubtful; see the notes after them.", "structure": {"cell": {"a": 8.455, "b": 8.457, "c": 7.181, "beta": 125.78}, "sites": [["Mg", "4a", 0, 0.1332, 0], ["Sn", "4a", 0.0102, 0.3784, 0.5001], ["As", "4a", 0.131, 0.1234, 0.7495], ["P", "4a", 0.1301, 0.3782, 0.2507]], "relaxed_in": "r²SCAN+rVV10", "starting_structure": "a calculated one from the Open Quantum Materials Database"}, "values": {"refractive_index_at_long_wavelengths": 2.97, "electronic_permittivity": 8.8, "refractive_index_at_589_nm": 3.52, "refractive_index_at_589_nm_by_polarisation": {"at 11° from a": 3.49, "along b": 3.5, "at 25° from c": 3.56}, "birefringence_at_long_wavelengths": 0.04, "birefringence_at_589_nm": 0.068, "abbe_number": null, "onset_of_direct_absorption_at_1_per_μm_eV": 1.82, "onset_above_band_gap_eV": 0.13, "onset_of_direct_absorption_at_10_per_μm_eV": 2.52, "direct_absorption_at_589_nm_per_μm": 3.8, "efficiency_of_an_ideal_solar_cell_0.5_μm_thick_by_direct_absorption_percent": 25.3}, "ground_state": {"method": "r²SCAN+rVV10", "program": "dft", "energy_above_hull_meV_per_atom": 2, "magnetic_order": "none"}, "notes_on_the_results": {"notes": ["Every transition is moved up by 0.32 eV, which makes the least direct gap 1.69 eV, as in HSE06. That is also its band gap.", "The transition across r²SCAN+rVV10's least direct gap, at Γ, is allowed: its Kane energy 2|p|²/m is 3.76 eV, as a mean over polarisations. Another strong transition lies only 0.13 eV higher, and isn't counted.", "Some polarisation reaches 1 per μm at 1.72 eV, and at 1.85 eV all of them do, a spread of 0.13 eV. The first polarisation lies at 18° from c and the last at 19° from a, 88° apart.", "Up to 9 eV, the mean ε₂, smoothed, has peaks of 10 at 2.9 eV and 15 at 4.8 eV.", "Light of 589 nm lies above the direct gap, so the index there is the real part of a complex one, which we haven't tested and which can change fast with the wavelength. The mean index rises by 0.5844 from 656 to 486 nm, for an Abbe number of 4.3, which doesn't count, since the crystal absorbs at or near those wavelengths.", "Sunlight (AM1.5G) offers 22.8 mA/cm² above the band gap of 1.69 eV, of which a film 500 nm thick on a mirror, with no reflection at its front, absorbs 19.8. With only the radiative loss of a perfect absorber with that gap, a film's efficiency would be 25.3%."]}, "run_times": {"this_property": ["HSE06 single point with band energies (8 atoms, 75 k-points, bands at 3 k-points): 31 s on 16 vCPUs (AMD EPYC).", "r²SCAN+rVV10 single point with independent-particle optics, 2 runs (8 atoms, 75 k-points): 28 s (1 k-point for the optics, 13 empty bands) and 5.7 min (39 empty bands) on 4 vCPUs (AMD EPYC).", "Together these used 33 vCPU-minutes."]}}